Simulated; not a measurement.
{"fragment": "CO", "formula": "CO", "covered_by": "Cl*, 10 in the cell, or 8.9 a nm²", "face": "Mo(110)", "about": "Part of a network of reactions for the thermal atomic layer deposition of Mo on itself. The slab was cut from the crystal at rev-vdW-DF2's lattice (a = 3.149 Å), and is 6.7 Å thick, with its lowest 50% of atoms held. In rev-vdW-DF2's tests of this slab with Cl, CO and an adatom, a finer k-mesh than the energies' moved an energy of adsorption by up to 0.03 eV (1.5%), a wider cell (where the site was the same) by 0.02 eV (0.8%), and more held layers by 0.02 eV (0.9%), where the percentages are of those energies' mean size. ", "method": "Plane-wave PAW DFT in our DFT code. rev-vdW-DF2 made the structures and vibrations, from starts that learned potentials proposed, and r²SCAN+rVV10, optB88-vdW and RPBE are single points on those structures. optB88-vdW is close kin to rev-vdW-DF2, so their agreement shows little. RPBE has no dispersion, so it binds large fragments too weakly, to the slab and to each other. A star marks what is adsorbed. Energies are electronic, with no zero-point energy unless they say so. PET-MAD ran with D3 dispersion. The slab is Mo64, with its lowest 32 atoms held, in a cell of 1.12 nm² by 22.5 Å, with a dipole correction. Its k-mesh is 2×2 shifted for structures and 3×3 for energies, which are extrapolated from a Gaussian smearing of 0.2 eV. Each energy had a search for lower electronic states. rev-vdW-DF2's also tested for a magnet, and the other methods have spin only where it found one. In a bond or a structure the slab's atoms are marked (s) and the layer's (l), and z is from the slab's highest atom under the layer alone. Atoms count as bonded within 1.22 times the sum of their covalent radii plus 0.1 Å, and hollows of different stacking aren't told apart. Wavenumbers are with the slab held still, so by the reduced mass the stretch of a bond to one of its atoms is too low, by up to about half where that atom is much the lighter. The layer is held still too, so the stretch of a heavy atom's bond to one of its light atoms can be several times too low. The layer's copies are spectators, and whatever the equation names is added to them. Every structure has that same count, which stay whole on the slab but are arranged anew, and its energy is taken against the layer alone, as its own search arranged it, which needn't be the lowest way. What is added can squeeze the spectators into the rest of a small cell, which can cost more than on a wide face at this coverage. Only a metal atom that is added, bare or in a complex, may bond to spectators, and not if one of its ligands is their like. Any other bond to one counts as another species, and so as another step. Whether such a layer would form, or last at a process's temperature, isn't tested here.", "the_layer_alone_in_rev-vdW-DF2": {"copies_by_their_bonds": {"Cl to 3 Mo": 10}}, "known_errors": ["Against 9 binding energies of H, O and small molecules on Ru, Rh and Ir, derived from measurements, the mean absolute error was 0.33 eV (29% of the mean size) in rev-vdW-DF2, 0.49 (43%) in r²SCAN+rVV10, 0.33 (29%) in optB88-vdW and 0.29 (25%) in RPBE. In rev-vdW-DF2, all of them were too strong. RPBE's error is mostly that of NH₃ and two alkanes, which it binds too weakly or not at all. In rev-vdW-DF2, 7 differences between them of over 0.2 eV (0.61 on average) were 25% off, and 100% had the right sign. So rev-vdW-DF2 missed our pass mark (0.2 eV and 25%, with differences under 50% off and 85% right in sign). Trends between faces are barely tested. No measured case had a halogen, a precursor or a large ligand, or was on Mo or a compound.", "That check is of clean faces. Among spectators only two values were checked, water's binding among O on Ru and CO's barrier to burning among O on Rh (with 0.44 of a layer, against the measured 0.5), and the mean absolute error was 0.18 eV (20% of the mean size) in rev-vdW-DF2, 0.33 (37%) in r²SCAN+rVV10, 0.18 (21%) in optB88-vdW and 0.27 (30%) in RPBE. These are too few for a pass.", "A lower arrangement may exist. A fragment that is no step's reactant has seldom had such a start.", "Of 161 random states and tops on covered faces, a search twice as long from another seed found one lower by over 0.1 eV for 29 (18%), by 1.12 eV at most, and only a higher one for 25. It found one for 1 of the 2 that had none.", "In 14 random cases with no spin in the narrower cells, VASP's r²SCAN+rVV10 gave the saddles' heights over their two ends within 0.008 eV of this program's on average (1.0% of their mean size), and 0.04 eV at worst."], "search": "The learned potential PET-MAD relaxed 72 starts, and then 32 changes to the lowest. Some were set aside, as a spectator rose out of contact with the slab (1 start). Another learned potential relaxed the lowest again. DFT relaxed 5 of the proposed structures.", "reaction": "CO(g) → CO*", "its_energy_eV": {"covered": {"rev-vdW-DF2": -1.11, "r²SCAN+rVV10": -1.27, "optB88-vdW": -0.97, "RPBE": -0.22, "range": "1.05 eV, 118% of their mean size (0.30 eV without RPBE)", "signs": "agree"}, "clean": {"rev-vdW-DF2": -1.97, "r²SCAN+rVV10": -2.17, "optB88-vdW": -1.91, "RPBE": -1.45}}, "rise_from_the_clean_face_eV": {"rev-vdW-DF2": 0.86, "r²SCAN+rVV10": 0.9, "optB88-vdW": 0.93, "RPBE": 1.23, "range": "0.37 eV, 38% of their mean size (0.07 eV without RPBE)", "signs": "agree"}, "in_rev-vdW-DF2": {"bonded": "C to 4 Mo", "bonded_on_the_clean_face": "C to 2 Mo; O to 1 Mo", "bonds_to_the_slab_Å": {"C1–Mo(s)": [2.17, 2.19, 2.47, 2.63]}, "own_bonds_Å": {"C1–O2": 1.21}, "bader_charge_e": -0.77, "bader_charges_e": {"C1": 0.3, "O2": -1.06}, "work_function_eV": {"the_layer_alone": 4.63, "with_it": 4.86}, "wavenumbers_cm-1": "127 225 335 340 363 1606", "to_the_nearest_spectators_Å": ["C1–Cl(l) 3.06", "C1–Cl(l) 3.11", "C1–Cl(l) 3.24"], "structure_Å": "C1 0.00 0.00 1.13; O2 -0.03 -0.01 2.34; Mo(s) -0.96 -1.29 -0.36; Mo(s) -1.83 1.31 -0.24; Mo(s) 1.74 -1.18 -0.16; Mo(s) 0.85 1.35 -0.34; Cl(l) 1.29 2.72 1.68; Cl(l) -2.03 -2.29 1.69; Cl(l) 1.36 -2.89 1.68"}, "run_times": ["a search for a fragment's layers with the learned potential PET-MAD (80 atoms): 1,005 s on 16 vCPUs (AMD EPYC).", "anneals by molecular dynamics, and relaxations with a learned potential, and not DFT (74 atoms): 76 s on one shared H100.", "relaxations with a learned potential, and not DFT, 2 runs (74 to 76 atoms): 1 to 2 s each on one shared H100.", "rev-vdW-DF2 relaxation of a slab in our DFT code, 10 runs (74 to 76 atoms): 46 to 203 s each on 16 vCPUs (AMD EPYC, Intel Xeon).", "rev-vdW-DF2 single point on a slab in our DFT code, with a search for lower electronic states, 3 runs (74 to 76 atoms): 24 to 587 s each on 16 vCPUs (AMD EPYC, Intel Xeon).", "a search for a fragment's poses with the learned potential PET-MAD (66 atoms): 71 s on 16 vCPUs (AMD EPYC).", "a search for a fragment's poses among spectators with the learned potential PET-MAD (76 atoms): 199 s on 16 vCPUs (Intel Xeon).", "r²SCAN+rVV10 single point on a slab in our DFT code, with a search for lower electronic states, 2 runs (74 to 76 atoms): 142 to 170 s each on 16 vCPUs (AMD EPYC).", "optB88-vdW single point on a slab in our DFT code, with a search for lower electronic states, 2 runs (74 to 76 atoms): 40 to 173 s each on 16 vCPUs (AMD EPYC, Intel Xeon).", "RPBE single point on a slab in our DFT code, with a search for lower electronic states, 2 runs (74 to 76 atoms): 28 to 49 s each on 16 vCPUs (AMD EPYC).", "rev-vdW-DF2 force constants of an adsorbate by finite differences in our DFT code (76 atoms): 181 s on 16 vCPUs (AMD EPYC)."]}